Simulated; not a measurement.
{"formula": "V2MoO8", "space_group": "Cm", "property": "infrared spectrum", "method": {"name": "r²SCAN+rVV10, from the harmonic vibrations at Γ and the Born charges, with the response to a field in r²SCAN", "program": "dft", "known_error": "In our tests of r²SCAN on 200 measured infrared and Raman lines of 41 crystals, half of the frequencies were within 1.6% and nine in ten within 7%, soft ones worst, but no intensity was compared with a measurement."}, "notes": ["By symmetry, the optical modes are 20A′ + 10A″, seen in both Raman and infrared spectra.", "Only a few kinds of bond are examined in naming a mode's motion, so it may also stretch others.", "The lines are at their harmonic, transverse frequencies, and a negative one is imaginary. Stability away from Γ wasn't calculated. Intensities are areas, averaged over directions and for a mole of the formula as it's written. A relative one has the largest as 100. Brackets give the direction of the field that is absorbed. Only the main shares of the kinetic energy are given.", "The remaining notes are on the crystal's structure and ground state.", "The gap in r²SCAN+rVV10 is typically 20 to 30% too narrow, by our tests."], "caution": "Some of these results are doubtful; see the notes after them.", "structure": {"cell": {"a": 18.887, "b": 3.633, "c": 4.149, "beta": 89.89}, "sites": [["V", "2a", 0, 0, 0], ["V", "2a", 0.3788, 0, 0.7864], ["Mo", "2a", 0.1889, 0, 0.8064], ["O", "2a", 0.0019, 0, 0.3804], ["O", "2a", 0.0907, 0, 0.891], ["O", "2a", 0.1891, 0, 0.3983], ["O", "2a", 0.2881, 0, 0.8865], ["O", "2a", 0.3781, 0, 0.4059], ["O", "2a", 0.4812, 0, 0.9015], ["O", "2a", 0.6897, 0, 0.9081], ["O", "2a", 0.8983, 0, 0.8864]], "relaxed_in": "r²SCAN+rVV10", "starting_structure": "a calculated one from the Alexandria database"}, "values": {"infrared_active_lines": 30, "strongest_line_cm-1": null, "as_calculated_for_the_unstable_structure": {"strongest_line_cm-1": 174, "its_intensity_km_per_mol": 4151, "total_intensity_km_per_mol": 25901, "highest_polar_longitudinal_frequency_cm-1": 1083, "lines": [{"frequency_cm-1": -117, "symmetry": "A″ (∥ b)", "relative_intensity": 53, "raman_active": true, "kinetic_energy": "Mo 60%, O 33%"}, {"frequency_cm-1": 91, "symmetry": "A′ (⊥ b)", "relative_intensity": 4, "raman_active": true, "kinetic_energy": "O 39%, Mo 38%, V 24%"}, {"frequency_cm-1": 130, "symmetry": "A″ (∥ b)", "relative_intensity": 37, "raman_active": true, "kinetic_energy": "O 70%, V 27%"}, {"frequency_cm-1": 141, "symmetry": "A′ (⊥ b)", "relative_intensity": 4, "raman_active": true, "kinetic_energy": "O 58%, V 37%"}, {"frequency_cm-1": 144, "symmetry": "A″ (∥ b)", "relative_intensity": 2, "raman_active": true, "kinetic_energy": "V 75%, O 25%"}, {"frequency_cm-1": 174, "symmetry": "A′ (⊥ b)", "relative_intensity": 100, "raman_active": true, "kinetic_energy": "O 68%, Mo 18%"}, {"frequency_cm-1": 210, "symmetry": "A′ (⊥ b)", "relative_intensity": 14, "raman_active": true, "kinetic_energy": "O 84%"}, {"frequency_cm-1": 224, "symmetry": "A′ (⊥ b)", "relative_intensity": 2, "raman_active": true, "kinetic_energy": "O 89%"}, {"frequency_cm-1": 262, "symmetry": "A′ (⊥ b)", "relative_intensity": 8, "raman_active": true, "kinetic_energy": "O 84%, V 16%"}, {"frequency_cm-1": 267, "symmetry": "A″ (∥ b)", "relative_intensity": 17, "raman_active": true, "kinetic_energy": "O 88%"}, {"frequency_cm-1": 278, "symmetry": "A″ (∥ b)", "relative_intensity": 0, "raman_active": true, "kinetic_energy": "O 86%"}, {"frequency_cm-1": 281, "symmetry": "A″ (∥ b)", "relative_intensity": 13, "raman_active": true, "kinetic_energy": "O 74%, V 24%"}, {"frequency_cm-1": 304, "symmetry": "A″ (∥ b)", "relative_intensity": 0, "raman_active": true, "kinetic_energy": "O 94%"}, {"frequency_cm-1": 311, "symmetry": "A′ (⊥ b)", "relative_intensity": 16, "raman_active": true, "kinetic_energy": "O 79%, Mo 20%"}, {"frequency_cm-1": 319, "symmetry": "A′ (⊥ b)", "relative_intensity": 0, "raman_active": true, "kinetic_energy": "O 91%"}, {"frequency_cm-1": 327, "symmetry": "A′ (⊥ b)", "relative_intensity": 0, "raman_active": true, "kinetic_energy": "O 88%"}, {"frequency_cm-1": 361, "symmetry": "A′ (⊥ b)", "relative_intensity": 1, "raman_active": true, "kinetic_energy": "O 79%, V 16%"}, {"frequency_cm-1": 381, "symmetry": "A′ (⊥ b)", "relative_intensity": 1, "raman_active": true, "kinetic_energy": "O 82%"}, {"frequency_cm-1": 427, "symmetry": "A′ (⊥ b)", "relative_intensity": 7, "raman_active": true, "kinetic_energy": "O 57%, V 41%"}, {"frequency_cm-1": 436, "symmetry": "A″ (∥ b)", "relative_intensity": 67, "raman_active": true, "kinetic_energy": "O 92%"}, {"frequency_cm-1": 436, "symmetry": "A′ (⊥ b)", "relative_intensity": 10, "raman_active": true, "kinetic_energy": "O 53%, V 43%"}, {"frequency_cm-1": 519, "symmetry": "A′ (⊥ b)", "relative_intensity": 5, "raman_active": true, "kinetic_energy": "O 94%"}, {"frequency_cm-1": 541, "symmetry": "A′ (⊥ b)", "relative_intensity": 53, "raman_active": true, "kinetic_energy": "O 50%, V 35%"}, {"frequency_cm-1": 571, "symmetry": "A″ (∥ b)", "relative_intensity": 80, "raman_active": true, "kinetic_energy": "O 99%"}, {"frequency_cm-1": 663, "symmetry": "A″ (∥ b)", "relative_intensity": 0, "raman_active": true, "kinetic_energy": "O 99%"}, {"frequency_cm-1": 733, "symmetry": "A′ (⊥ b)", "relative_intensity": 78, "raman_active": true, "kinetic_energy": "O 94%"}, {"frequency_cm-1": 922, "symmetry": "A′ (⊥ b)", "relative_intensity": 19, "raman_active": true, "kinetic_energy": "O 87%"}, {"frequency_cm-1": 971, "symmetry": "A′ (⊥ b)", "relative_intensity": 0, "raman_active": true, "kinetic_energy": "O 90%", "motion": "stretches V–O"}, {"frequency_cm-1": 1004, "symmetry": "A′ (⊥ b)", "relative_intensity": 32, "raman_active": true, "kinetic_energy": "O 78%, V 22%", "motion": "stretches V–O"}, {"frequency_cm-1": 1021, "symmetry": "A′ (⊥ b)", "relative_intensity": 0, "raman_active": true, "kinetic_energy": "O 78%, V 22%", "motion": "stretches V–O"}]}}, "ground_state": {"method": "r²SCAN+rVV10", "program": "dft", "energy_above_hull_meV_per_atom": 31, "magnetic_order": "none"}, "notes_on_the_results": {"notes": ["The second strongest line, at 571 cm⁻¹, is 80% as strong as the strongest, so a small error could make them change places. No line or strength counts as a value, since the structure is unstable.", "The Born charges, as means over directions and each element's atoms, are 5.84 for V, 9.04 for Mo and −2.59 for O. A line's dipole needn't follow from the mean Born charges, since their principal values run from 3.80 to 7.36 for V, from 5.03 to 11.55 for Mo and from −8.68 to −0.65 for O.", "An imaginary frequency means that in r²SCAN+rVV10 the crystal would distort along that vibration. Moving the atoms along the vibration at 117i cm⁻¹ would lower the space group to P1."]}, "run_times": {"this_property": ["r²SCAN+rVV10 finite-difference Γ-point phonons with their ground state (11 atoms, 100 k-points): 75 s on 16 vCPUs (AMD EPYC).", "r²SCAN DFPT permittivity and Born charges with their ground state (11 atoms, 100 k-points, further k-points of its own for the field's response): 14 s on 16 vCPUs (AMD EPYC).", "Together these used 24 vCPU-minutes."]}}